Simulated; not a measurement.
{"formula": "Sc3MgRu2", "space_group": "P4/mmm", "property": "vacancy", "of": {"defect": "Mg vacancy", "charge": 0}, "method": {"name": "r²SCAN supercell, relaxed in a fixed cell", "program": "dft", "known_error": "In 25 pure metals the vacancy's energy was 0.3 eV from the measured one on average and up to 1.1 eV off; no alloy or metallic compound was checked, and of magnetic compounds only two oxides, whose O vacancies were 0.3 and 0.9 eV too high."}, "notes": ["It is in a supercell of 54 atoms that repeats every 9.7 Å.", "In the compound the chemical potential of Mg is at most its element's, and wherever it is lower, the vacancy costs less by as much."], "structure": {"cell": {"a": 3.243, "c": 10.778}, "sites": [["Sc", "1a", 0, 0, 0], ["Sc", "2g", 0, 0, 0.2852], ["Mg", "1d", 0.5, 0.5, 0.5], ["Ru", "2h", 0.5, 0.5, 0.1528]], "relaxed_in": "r²SCAN", "starting_structure": "a calculated one from the Materials Project"}, "values": {"formation_energy_with_its_atom_put_in_its_element_eV": 1.24, "the_same_with_no_atom_moved_eV": 1.26, "element_as": "hcp Mg (space group P6_3/mmc)", "change_of_net_moment_muB": 0.0}, "ground_state": {"method": "r²SCAN", "program": "dft", "energy_above_hull_meV_per_atom": 0, "magnetic_order": "none"}, "notes_on_the_results": {"notes": ["Relaxing moves the nearest atoms: 4 Mg by 0.02 Å outwards; 8 Sc by 0.01 Å inwards; 2 Ru by 0.02 Å outwards.", "A learned potential (PET-OMat) gave DFT its first guess, and found no other low minimum by pushing the atoms around this vacancy."]}, "run_times": {"this_property": ["The learned potential PET-OMat, relaxations of a supercell with a vacancy (53 atoms, 1 defect position): 31 s on 16 vCPUs (AMD EPYC).", "r²SCAN relaxation in a fixed cell, 2 runs (3×3×3 k-mesh, 4 steps): 58 s (53 atoms) and 64 s (54 atoms) on 4 vCPUs (AMD EPYC 9R45).", "r²SCAN single point, 6 runs: from 7 s (6 atoms, 243 k-points) to 2.9 min (53 atoms, 3×3×3 k-mesh, spin-polarised) on 4 vCPUs, summing to 8.6 min.", "Together these used 51 vCPU-minutes.", "Its runs, timed or not, include those on the perfect crystal, but not any shared ones behind its element's energy."]}}